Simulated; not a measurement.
{"formula": "In(OH)3", "space_group": "R-3", "property": "the gap and the moments in a hybrid functional", "method": {"name": "a hybrid functional, starting from the crystal as relaxed in r²SCAN", "program": "dft", "settings": {"hybrid": "r2SCANh"}, "run_in": "r²SCANh", "as_run": ["The DFT code calculated the crystal as relaxed in r²SCAN, with no atom moved, in r²SCANh, which has 10% exact exchange at every range, with the rest of exchange and correlation from r²SCAN."], "in_general": "Bands and any moments are made self-consistent in the hybrid from the ground state's magnetic order, with atoms held and without spin–orbit coupling. The less a crystal screens, the more exact exchange it needs. In our tests against 125 nonmagnetic solids' measured gaps, HSE06 was mostly nearer where PBE0 gave under 5 eV, which averaged 0.5 too wide. PBE0 was nearer above. Beyond 6.5 eV both fell short. The DFT code gives the levels and the moments, and our own scripts find the band edges among them.", "caveats": ["The real crystal is cubic, with each H in one of two places at random. This is an ordered model of it."]}, "notes": ["The DFT code calculated the crystal as relaxed in r²SCAN, with no atom moved, in r²SCANh, which has 10% exact exchange at every range, with the rest of exchange and correlation from r²SCAN."], "structure": {"cell": {"a": 11.324, "c": 6.859}, "sites": [["In", "3a", 0, 0, 0], ["In", "9e", 0.5, 0, 0], ["O", "18f", 0.0074, 0.1629, 0.1759], ["O", "18f", 0.0528, 0.2732, 0.6037], ["H", "18f", 0.0235, 0.5992, 0.6505], ["H", "18f", 0.0734, 0.8807, 0.7382]], "relaxed_in": "r²SCAN", "starting_structure": "a calculated one from the Materials Project"}, "values": {"band_gap_by_r²SCANh_in_eV": 4.43}, "notes_on_the_results": {"notes": ["Band gap (r²SCANh): 4.43 eV, indirect, from the zone-boundary point k = (0, 1, 0.5) to Γ. The least direct gap is 4.54 eV, at Γ. r²SCAN's own gap is 3.57 eV, and its least direct gap is 3.67 eV. Here k is in the reciprocal axes of the conventional cell."]}, "run_times": {"this_calculation": ["r²SCANh single point with band energies (28 atoms, 3×3×3 k-mesh, bands at 3 k-points): 14 s on 16 vCPUs (AMD EPYC)."]}}